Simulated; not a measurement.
{"material": "GaN with Lu on 33.3% of the cation sites, as a (0001) film at -3% biaxial strain", "series": ["GaN with 16 X on cation sites, in a cell of 48 formula units, as a film at -3% strain: the element X changes", "GaN with n Lu on cation sites, in a cell of 48 formula units, as a film at -3% strain: the number n changes", "GaN with 16 Lu on cation sites, in a cell of 48 formula units, as a film: the strain changes"], "method": "Plane-wave PAW DFT in our DFT code, with static nuclei, in a neutral periodic cell of 48 formula units, Ga32Lu16N48. Structures were searched with the learned potential PET-MAD, which also proposed the steps, and relaxed on r²SCAN+rVV10's forces at the k-point (¼, ¼, ¼). Values in r²SCAN, PBEsol and LDA are each relaxed again in that functional, on its own lattice, and HSE06's are single points on the r²SCAN+rVV10 structures. Energies, gaps and charges are taken on four k-points that include Γ, after a search for lower electronic states, which also tries spin in the main method, and in the others if the gap is narrow. A gap is between the last filled and the first empty level there, a defect's included. The smooth cutoff is centred at 570 eV, or 510 eV in HSE06. The film is a bulk cell with no surfaces, whose plane is held at this strain from the same composition's stress-free wurtzite phase (positive is tensile). Its height is free. The cations are in one fixed quasi-random arrangement. Coordinations are Hoppe's effective ones, with their weighted bond lengths. The dopants' and vacancies' sites aren't searched again in the reversed state, so it can differ in energy. Uniform reversal is a climbing elastic band on which the columns of atoms along c are held in step. The atoms are otherwise free. A barrier is its top over the starting state. That top wasn't tested for a second unstable direction, so a lower way may lie beside it. The polarisation is half the charge that a reversal moves along c, by Berry phases. Those phases, and the images' and the reversed state's energies, are at (¼, ¼, ¼). The steepest slope is the field along c at which the band's own path would run downhill throughout. Nothing is relaxed in a field, so it only estimates the intrinsic coercive field. Real films switch by nuclei and moving walls, at lower fields. The free path holds no atoms, and its barrier depends on the cell's size. It was searched with PET-MAD, on which its way between the saddles rests. The other methods have only the saddle that is highest in the main one.", "known_errors": ["The checks against measurements give mean differences, for r²SCAN+rVV10 unless another method is named. Our marks were set beforehand. A value's is in brackets, and changes between compositions or stresses have to be within 50% of their size, with 80% going the right way.", "The polarisation, against the remanent one of AlScN, AlBN, AlYN, AlGdN, GaScN and ZnMgO films: 7% off on 15 values (mark 10%); the changes are 37% off; 6 of 6 go the right way. This met our marks.", "The steepest slope of a uniform reversal's energy against its polarisation, in stress-free cells, against alloy films' coercive fields: 4.0 times as large on 9 values (mark 50%). This missed our marks. In clamped AlScN it's 6 times. Films switch by nuclei and moving walls.", "That slope's relative changes, against those of coercive fields: the changes are 39% off; 12 of 14 go the right way. This met our marks.", "Barriers have no measured values. Other dopants weren't checked, nor the effects of vacancies.", "VASP's r²SCAN+rVV10 differs by 1% on 6 barriers (of 228 meV per formula unit on average).", "In undoped crystals, on 24 barriers (of 409 meV per formula unit on average), the differences from the RPA are 3% for r²SCAN+rVV10, 4% for r²SCAN, 8% for PBEsol, 4% for LDA and 2% for HSE06.", "The free path is searched twice, the second time harder, and the lower sound one is kept. ", "Our DFT code warns that the Berry phases' mesh is coarse, but 2×2×4 k-points changed 7 polarisations by 0.2% at most.", "Another quasi-random arrangement of the dopants changed 12 uniform barriers by 4% on average, and 19 meV per formula unit at most."], "starting_state": {"r²SCAN+rVV10": {"a_A": 3.257, "c_A": 5.424, "c_over_a": 1.665, "mean_u": 0.3744, "least_and_most_buckling_of_a_column_A": [0.49, 0.8], "volume_per_cation_site_A3": 24.92, "by_element": {"Ga": {"coordination": 4.0, "bond_A": 1.947, "bader_charge_e": 1.64}, "Lu": {"coordination": 4.0, "bond_A": 2.145, "bader_charge_e": 1.92}, "N": {"coordination": 3.7, "bond_A": 1.99, "bader_charge_e": -1.73}}, "mean_stress_in_the_plane_GPa": -8.6}, "gap_eV": {"r²SCAN+rVV10": 2.58, "HSE06": 3.4}}, "uniform_reversal": {"by the layered hexagonal structure": {"motion": "Each buckled layer flattens, and buckles the other way.", "barrier_meV_per_formula_unit": {"r²SCAN+rVV10": 483.5, "r²SCAN": 466.5, "PBEsol": 457.6, "LDA": 484.0, "HSE06": 474.4}, "polarisation_uC_per_cm2": {"r²SCAN+rVV10": 126.3, "r²SCAN": 125.7, "PBEsol": 126.3, "LDA": 129.0}, "steepest_slope_as_a_field_there_and_back_MV_per_cm": {"r²SCAN+rVV10": [44.0, 46.0], "r²SCAN": [43.4, 44.1], "PBEsol": [42.8, 44.6], "LDA": [45.3, 49.3]}, "reversed_state's_energy_meV_per_formula_unit": {"r²SCAN+rVV10": 2.8, "r²SCAN": 2.9, "PBEsol": 2.5, "LDA": 2.6}, "r²SCAN+rVV10": {"anions'_mean_travel_against_the_cations_A": 1.361, "effective_charge_of_an_anion_over_that_travel_e": -2.89, "images": {"charge_switched_uC_per_cm2": [0.0, 1.7, 8.9, 28.4, 53.0, 76.9, 99.0, 119.9, 139.6, 166.3, 193.9, 220.5, 242.2, 251.3, 252.6], "energy_meV_per_formula_unit": [0.0, 11.3, 60.9, 178.9, 312.5, 404.5, 453.0, 475.6, 483.6, 460.2, 369.9, 219.1, 75.2, 13.6, 2.8], "largest_force_left_eV_per_A": 0.06}}, "top": {"r²SCAN+rVV10": {"a_A": 3.257, "c_A": 5.638, "c_over_a": 1.731, "mean_u": 0.5155, "least_and_most_buckling_of_a_column_A": [-0.11, -0.06], "volume_per_cation_site_A3": 25.9, "by_element": {"Ga": {"coordination": 3.1, "bond_A": 1.852, "bader_charge_e": 1.6}, "Lu": {"coordination": 4.1, "bond_A": 2.144, "bader_charge_e": 1.95}, "N": {"coordination": 2.9, "bond_A": 1.904, "bader_charge_e": -1.72}}, "mean_stress_in_the_plane_GPa": -17.8}, "gap_eV": {"r²SCAN+rVV10": 1.72, "HSE06": 2.45}}}}, "lowest_free_path_found": {"search": "PET-MAD relaxed 10 paths, towards 1 reversed state. The one that was kept, by its r²SCAN+rVV10 top, began as the route by the layered hexagonal structure, taken by single columns. It has 22 high summits in PET-MAD, of which r²SCAN+rVV10 refined 1.", "barrier_meV_per_formula_unit": {"r²SCAN+rVV10": 80.8, "r²SCAN": 71.0, "PBEsol": 74.7, "LDA": 83.5, "HSE06": 60.7}, "r²SCAN+rVV10": {"barrier_eV_per_cell": 3.88, "barrier_over_the_lowest_uniform_one": 0.17, "columns_at_the_top": {"under a fifth of the way": 11, "on their way": 2, "over four fifths of the way": 11}}, "top": {"r²SCAN+rVV10": {"a_A": 3.257, "c_A": 5.617, "c_over_a": 1.724, "mean_u": 0.4973, "least_and_most_buckling_of_a_column_A": [-0.87, 0.85], "volume_per_cation_site_A3": 25.8, "by_element": {"Ga": {"coordination": 3.9, "bond_A": 1.935, "bader_charge_e": 1.63}, "Lu": {"coordination": 4.0, "bond_A": 2.156, "bader_charge_e": 1.94}, "N": {"coordination": 3.6, "bond_A": 1.98, "bader_charge_e": -1.74}}, "mean_stress_in_the_plane_GPa": -8.1}, "gap_eV": {"r²SCAN+rVV10": 2.29, "HSE06": 3.16}}}, "changes": {"from": "GaN with Lu on 33.3% of the cation sites, as a (0001) film at 0% biaxial strain", "the barrier to uniform reversal by the layered hexagonal structure, in meV per formula unit": {"r²SCAN+rVV10": 141.2, "r²SCAN": 124.4, "PBEsol": 134.1, "LDA": 146.0, "HSE06": 115.9, "methods_agree_on_the_sign": "yes"}, "the barrier on the lowest free path found, in meV per formula unit": {"r²SCAN+rVV10": 6.8, "r²SCAN": 2.2, "PBEsol": 4.9, "LDA": 8.2, "HSE06": -2.7, "methods_agree_on_the_sign": "no"}, "the polarisation that reverses by the layered hexagonal structure, in μC/cm²": {"r²SCAN+rVV10": 14.8, "r²SCAN": 14.3, "PBEsol": 14.6, "LDA": 15.2, "methods_agree_on_the_sign": "yes"}}, "r²SCAN+rVV10_structure_at_the_top_by_the_layered_hexagonal_structure": {"cell_A": [[9.771, 0.0, 0.0], [0.0, 11.283, 0.0], [0.0, 0.0, 11.277]], "fractional_positions": {"Ga": "0.0040 0.0263 0.9801; 0.1613 0.2550 0.9468; 0.9968 0.1582 0.2437; 0.9840 0.9986 0.4463; 0.1522 0.2520 0.4865; 0.9805 0.1663 0.6689; 0.1549 0.4165 0.7074; 0.0157 0.6841 0.1873; 0.1577 0.9210 0.2475; 0.9771 0.4994 0.4579; 0.0055 0.6647 0.7517; 0.1644 0.9254 0.7032; 0.3281 0.1729 0.2062; 0.4889 0.4012 0.2125; 0.5091 0.2476 0.4725; 0.3343 0.4976 0.9765; 0.5006 0.7317 0.9869; 0.5077 0.9259 0.2296; 0.5111 0.7529 0.4489; 0.5104 0.9114 0.6812; 0.8284 0.2531 0.9743; 0.6669 0.1598 0.1696; 0.6725 0.9947 0.4611; 0.8196 0.2440 0.4327; 0.6769 0.1626 0.7350; 0.8467 0.4160 0.7102; 0.6593 0.5043 0.9821; 0.8376 0.9286 0.1761; 0.6637 0.4968 0.4397; 0.8335 0.7455 0.4614; 0.6974 0.6751 0.7094; 0.8450 0.9216 0.7414", "Lu": "0.1555 0.4045 0.2388; 0.0077 0.4898 0.9770; 0.1993 0.7759 0.9467; 0.1586 0.7517 0.4961; 0.3347 0.0077 0.0109; 0.4919 0.2645 0.9515; 0.3404 0.0198 0.4329; 0.3272 0.1620 0.7138; 0.5224 0.4181 0.7044; 0.3389 0.6586 0.2412; 0.3330 0.4843 0.4766; 0.3538 0.6686 0.7314; 0.6455 0.9868 0.9432; 0.8240 0.4136 0.2127; 0.8459 0.7542 0.9691; 0.6788 0.6758 0.2255", "N": "0.9881 0.9985 0.2449; 0.1673 0.2187 0.2677; 0.9824 0.1637 0.4771; 0.1320 0.4113 0.4425; 0.0000 0.0039 0.6980; 0.1371 0.2577 0.6834; 0.9947 0.1860 0.9522; 0.1954 0.3985 0.0196; 0.9955 0.5236 0.1859; 0.1634 0.7592 0.2458; 0.9752 0.6515 0.5114; 0.1562 0.9322 0.4421; 0.0032 0.4948 0.7654; 0.1615 0.7577 0.7085; 0.0319 0.6689 0.9467; 0.1464 0.9354 0.0267; 0.3398 0.0073 0.2316; 0.4942 0.2419 0.1768; 0.3352 0.1926 0.5112; 0.5305 0.4040 0.5102; 0.3390 0.9759 0.7253; 0.5175 0.2394 0.7599; 0.3107 0.1666 0.9242; 0.4993 0.4492 0.9193; 0.3435 0.4714 0.2804; 0.5035 0.7736 0.2663; 0.3465 0.6695 0.4588; 0.5115 0.9160 0.4945; 0.3180 0.4912 0.6874; 0.5360 0.7476 0.6870; 0.3392 0.6515 0.0237; 0.4552 0.8763 0.9343; 0.6615 0.9952 0.1764; 0.8285 0.2274 0.2286; 0.6577 0.1552 0.4371; 0.8250 0.4095 0.4286; 0.6717 0.9967 0.7421; 0.8236 0.2545 0.6951; 0.6727 0.1665 0.9844; 0.8089 0.4111 0.0091; 0.6350 0.4931 0.2354; 0.8569 0.7681 0.1802; 0.6752 0.6625 0.4336; 0.8287 0.9078 0.4684; 0.7049 0.5165 0.7032; 0.8455 0.7584 0.7659; 0.6633 0.6622 0.0152; 0.8480 0.9401 0.9667"}}, "run_times": ["one route's r²SCAN+rVV10 relaxations and elastic bands in our DFT code, with starts and steps from PET-MAD (96 atoms): 1,933 s on 8 vCPUs (AMD EPYC 9755).", "a search for paths with PET-MAD, and its r²SCAN+rVV10 saddles in our DFT code, 2 runs (96 atoms): 2,099 to 7,251 s each on 16 vCPUs (AMD EPYC 9755, Intel Xeon 6975P-C).", "r²SCAN+rVV10 single points in our DFT code, with a search for lower electronic states and Bader charges (96 atoms): 568 s on 8 vCPUs (AMD EPYC 9755).", "the phases, bands and saddle relaxed again in r²SCAN, in our DFT code, with steps from PET-MAD (96 atoms): 1,091 s on 8 vCPUs (AMD EPYC 9755).", "r²SCAN single points in our DFT code, with a search for lower electronic states (96 atoms): 171 s on 8 vCPUs (AMD EPYC 9755).", "the phases, bands and saddle relaxed again in PBEsol, in our DFT code, with steps from PET-MAD (96 atoms): 583 s on 8 vCPUs (AMD EPYC 9755).", "PBEsol single points in our DFT code, with a search for lower electronic states (96 atoms): 94 s on 8 vCPUs (AMD EPYC 9755).", "the phases, bands and saddle relaxed again in LDA, in our DFT code, with steps from PET-MAD (96 atoms): 909 s on 8 vCPUs (AMD EPYC 9755).", "LDA single points in our DFT code, with a search for lower electronic states (96 atoms): 91 s on 8 vCPUs (AMD EPYC 9755).", "HSE06 single points in our DFT code, with a search for lower electronic states (96 atoms): 39 s on one H100.", "r²SCAN+rVV10 single points in our DFT code, with a search for lower electronic states and Berry phases (96 atoms): 410 s on 8 vCPUs (AMD EPYC 9755).", "r²SCAN single points in our DFT code, with a search for lower electronic states and Berry phases (96 atoms): 335 s on 8 vCPUs (AMD EPYC 9755).", "PBEsol single points in our DFT code, with a search for lower electronic states and Berry phases (96 atoms): 273 s on 8 vCPUs (AMD EPYC 9755).", "LDA single points in our DFT code, with a search for lower electronic states and Berry phases (96 atoms): 263 s on 8 vCPUs (AMD EPYC 9755)."]}